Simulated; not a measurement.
{"formula": "La5Ni2Ag", "space_group": "I4/mcm", "property": "Bader charges", "method": {"name": "r²SCAN, with Bader's analysis of the density", "program": "our DFT code", "known_error": "In our tests on over 100 crystals, our DFT code's and VASP's mean charges of an element differed by 0.01 e in the median, and by about 0.3 e at most, in perchlorates, where our DFT code's match a calculation with all the electrons."}, "notes": ["A Bader charge is not an oxidation state: in a salt it's usually smaller, and in an alloy it also counts how the atoms share the space.", "Our own script averages the atoms' charges, and gives any maximum of the density on a bond between two like atoms of a non-metal or metalloid to those atoms.", "Electrons between the atoms, as in an electride, count as an atom's unless the density has a maximum there."], "caution": "The crystal's structure or ground state is in some doubt; see the notes after the results.", "values": {"mean_charges_e": {"La": 0.91, "Ni": -1.47, "Ag": -1.62}, "mean_basin_volumes_Å3": {"La": 27.5, "Ni": 24.0, "Ag": 34.6}}, "structure": {"cell": {"a": 8.063, "c": 13.531}, "sites": [["La", "4c", 0, 0, 0], ["La", "16l", 0.1589, 0.6589, 0.1367], ["Ni", "8h", 0.3805, 0.8805, 0], ["Ag", "4a", 0, 0, 0.25]], "relaxed_in": "r²SCAN", "starting_structure": "a calculated one from the Alexandria database"}, "ground_state": {"method": "r²SCAN", "program": "our DFT code", "energy_above_hull_meV_per_atom": 27, "magnetic_order": "ferromagnetic"}, "notes_on_the_results": {"notes": ["The remaining notes are on the crystal's structure and ground state.", "DFT often gives a metal weak moments that the real one lacks, so this one's may not be real."]}, "run_times": {"this_property": ["Our DFT code, r²SCAN single point with Bader charges (16 atoms, 200 k-points, spin-polarised): 39 s on 16 vCPUs (AMD EPYC)."]}}